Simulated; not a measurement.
{"formula": "HfPt", "space_group": "Cmcm", "property": "relaxed structure and ground state", "method": {"name": "r²SCAN+D4", "program": "dft", "in_general": "The crystal is relaxed with density functional theory in a plane-wave PAW code, using r²SCAN+D4, with spin. That is r²SCAN, a meta-GGA functional, with the D4 correction for dispersion forces. DFT starts from a learned potential's guess (PET-MAD or PET-OMat) where that lies near the starting structure, and from the starting structure too where the guess goes far. A few collinear magnetic orders are tried wherever a moment survives, and the relaxation keeps the starting symmetry unless such an order lowers it. All this is at 0 K, for perfectly ordered crystals, without zero-point energy, spin–orbit coupling or a Hubbard U. D4 adds an attraction between pairs of atoms, whose strength goes by their elements, their numbers of neighbours and their estimated charges, and a term for triples. For many elements the pairs' strength can change abruptly with the number of neighbours, which put steps of up to 40 meV per atom in the energies of their measured crystals as we scaled the cells. Such steps turned up with Be, Na, Mg, K, Ca, Cr, Mn, Fe, Co, Ni, Rb, Sr, Tc, Ru, Pd, In, Sn, Cs, Ba, Eu, Re, Os, Tl and Pb, though seldom with some of them. Smaller ones, of up to about 7 meV per atom, also turned up with some of the other elements, most often Mo and W."}, "values": {"volume_Å3_per_atom": 18.55, "density_g_per_cm3": 16.72, "formation_energy_eV_per_atom": -1.203, "band_gap_eV": 0.0, "magnetic_order": "none"}, "structure": {"cell": {"a": 3.371, "b": 10.302, "c": 4.273}, "sites": [["Hf", "4c", 0, 0.1422, 0.25], ["Pt", "4c", 0, 0.4074, 0.25]], "relaxed_in": "r²SCAN+D4", "starting_structure": "a calculated one from the Materials Project", "before_relaxation": {"space_group": "Cmcm", "cell": {"a": 3.37, "b": 10.32, "c": 4.263}, "sites": [["Hf", "4c", 0, 0.1423, 0.25], ["Pt", "4c", 0, 0.4069, 0.25]]}}, "notes_on_the_results": {"notes": ["Relaxed HfPt: space group Cmcm, 4 atoms in the primitive cell, 18.55 Å³ per atom, 16.72 g/cm³", "Neighbours: Hf has 7 Pt (1 at 2.73, 4 at 2.77 and 2 at 2.95 Å) and 6 Hf (2 at 3.37 and 4 at 3.51 Å). Pt has 7 Hf (1 at 2.73, 4 at 2.77 and 2 at 2.95 Å) and 2 Pt at 2.86 Å.", "Formation energy: −1.203 eV per atom, from hcp Hf (space group P6_3/mmc) and fcc Pt (space group Fm-3m).", "Magnetism: no moments. No lower state came from starting with parallel spins.", "Band gap (r²SCAN+D4): none, so it is a metal. The density of states at the Fermi level, averaged over about 0.1 eV, is 0.39 per eV per atom."]}, "run_times": {"this_calculation": ["r²SCAN+D4 single point, 4 runs (4 atoms): from 5 s (432 k-points, light settings) to 14 s (144 k-points, spin-polarised) on 4 vCPUs, summing to 34 s.", "r²SCAN+D4 relaxation (4 atoms, 540 k-points, 5 steps): 11 s on 4 vCPUs (AMD EPYC).", "r²SCAN+D4 relaxation (4 atoms, 3,000 k-points, 5 steps): 11 s on 16 vCPUs (AMD EPYC).", "r²SCAN+D4 single point with band energies (4 atoms, 576 k-points, bands at 490 k-points): 13 s on 4 vCPUs (AMD EPYC).", "Together these used 6.8 vCPU-minutes."]}}